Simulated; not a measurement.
{"formula": "SrSbO2Br", "space_group": "Cmcm", "property": "effective masses", "method": {"name": "r²SCAN without spin–orbit coupling or phonons, as the bare bands' conductivity masses, averaged over each edge's carriers at 300 K", "program": "The DFT code and BoltzTraP2 26.3.1", "known_error": "In our tests against HSE06 with spin–orbit coupling, r²SCAN's mean masses were 8% off for the electrons of 12 semiconductors and 13% off for the holes of nine, which were mostly too light."}, "notes": ["A carrier's mass is the harmonic mean over directions.", "The distance to the next band is the least at one k-point, among the states within 0.1 eV of the edge.", "Spin–orbit coupling on its heavy atoms can change the masses markedly.", "Values are capped at 50 mₑ. A heavier mass is only rough, and the interpolation's noise can make it far too light.", "Coordinates of k are in the reciprocal axes of the conventional cell.", "The remaining notes are on the crystal's structure and ground state.", "The gap in r²SCAN is typically 20 to 30% too narrow, by our tests."], "structure": {"cell": {"a": 5.738, "b": 12.712, "c": 5.512}, "sites": [["Sr", "4c", 0, 0.113, 0.25], ["Sb", "4c", 0, 0.4279, 0.25], ["O", "8e", 0.2769, 0, 0], ["Br", "4c", 0, 0.7559, 0.25]], "relaxed_in": "r²SCAN", "starting_structure": "a calculated one, made by putting other elements into a structure from the Materials Project or the Crystallography Open Database and relaxing it with the learned potential PET-OMat"}, "values": {"electron_mass_mₑ": 0.7, "electron_masses_by_direction_mₑ": {"along c": 0.53, "along b": 0.78, "along a": 0.9}, "electron_density_of_states_mass_mₑ": 1.1, "effective_density_of_conduction_states_at_300_K_per_cm3": 2.8e+19, "conduction_bottom_at": "near k = (0.3, 0, 0)", "distance_to_the_next_conduction_band_eV": 0.67, "hole_mass_mₑ": 2.3, "hole_masses_by_direction_mₑ": {"along a": 1.0, "along c": 3.1, "along b": "over 50"}, "hole_density_of_states_mass_mₑ": 5.1, "effective_density_of_valence_states_at_300_K_per_cm3": 2.9e+20, "valence_top_at": "near k = (0.51, 0, 0)", "distance_to_the_next_valence_band_eV": 1.05}, "ground_state": {"method": "r²SCAN", "program": "dft", "energy_above_hull_meV_per_atom": 0, "magnetic_order": "none"}, "notes_on_the_results": {"notes": ["Holes, whose edge lies at a point near k = (0.51, 0, 0): 1.01 mₑ along a, 3.13 along c and 130 along b, with a harmonic mean of 2.28. Their density-of-states mass, with all bands and valleys, is 5.06 mₑ. At the edge's own wavevector, the next band lies 1.43 eV lower. Among the states within 0.1 eV of the edge, that vertical distance falls to about 1.05 eV."]}, "run_times": {"this_property": ["r²SCAN single point with band energies, 2 runs (10 atoms, 48 k-points): 8 s (bands at 2 k-points) and 15 s (bands at 58 k-points) on 4 vCPUs (Intel Xeon).", "r²SCAN single point with band energies, 4 runs (10 atoms, 48 k-points): from 7 s (bands at 256 k-points) to 17 s (bands at 248 k-points) on 16 vCPUs, summing to 44 s.", "BoltzTraP2, band interpolation and Boltzmann transport (10 atoms, 3 bands, 530 irreducible k-points): 3 s on 4 vCPUs (Intel Xeon).", "Together these used 13 vCPU-minutes."]}}